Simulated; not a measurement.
{"formula": "K2NaLuF6", "space_group": "Fm-3m", "property": "band gap", "method": {"name": "HSE06, without phonons or spin–orbit coupling, but for the values that name the coupling", "program": "dft"}, "notes": ["The change that spin–orbit coupling makes to the gap is from HSE06 made self-consistent with it.", "The remaining notes are on the crystal's structure and ground state.", "r²SCAN puts Lu's filled 4f levels above fluorine's 2p band, so a fluoride's gap can be too narrow in r²SCAN. In our tests two Lu fluorides' gaps lay 1.2 to 1.3 eV under those with Y in place of Lu, against 0.2 to 0.3 in HSE06."], "structure": {"cell": {"a": 8.648}, "sites": [["K", "8c", 0.25, 0.25, 0.25], ["Na", "4a", 0, 0, 0], ["Lu", "4b", 0.5, 0.5, 0.5], ["F", "24e", 0.2557, 0, 0]], "relaxed_in": "r²SCAN", "starting_structure": "a calculated one from the Open Quantum Materials Database"}, "values": {"band_gap_eV": 8.39, "gap_type": "direct", "valence_top_at": "Γ", "conduction_bottom_at": "Γ", "least_direct_gap_eV": 8.39, "band_gap_with_spin_orbit_eV": 8.14, "least_direct_gap_with_spin_orbit_eV": 8.14}, "ground_state": {"method": "r²SCAN", "program": "dft", "energy_above_hull_meV_per_atom": 30, "band_gap_eV": 6.13, "magnetic_order": "none"}, "notes_on_the_results": {"notes": ["The remaining notes are on the crystal's structure and ground state.", "Another structure of this formula, one built by analogy with a form of K₂NaInF₆, in space group P2_1/c, lies 18 meV per atom below the crystal."], "on_the_method": {"known_error": "In our tests on 19 halides to which it gave over 6 eV, HSE06 was 2 eV narrower than the measured gap on average."}}, "run_times": {"this_property": ["HSE06 single point with band energies (10 atoms, 3×3×3 k-mesh, bands at 3 k-points): 16 s on 16 vCPUs (Intel Xeon).", "r²SCAN+SOC single point with band energies (10 atoms, 4×4×4 k-mesh, with a search for the band edges over many further k-points): 7 s on 16 vCPUs (Intel Xeon).", "HSE06+SOC single point (10 atoms, 3×3×3 k-mesh): 45 s on 16 vCPUs (Intel Xeon).", "Together these used 18 vCPU-minutes."]}}